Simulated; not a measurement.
{"formula": "Ag2CdSiTe4", "space_group": "I-42m", "property": "self-trapping of a carrier as a small polaron", "of": {"carrier": "electron"}, "method": {"name": "r²SCAN+rVV10 supercell at one k-point, searched from several distortions in PBEsol, with the carrier's self-interaction avoided by taking its energy from an orbital of the distorted, neutral cell and its forces from a run with a twentieth of it", "program": "VASP 6.6.1, with our DFT code for the permittivities", "known_error": "In 34 cases in oxides and halides, of which only three were free holes, it agreed with measurement on whether a carrier traps itself."}, "notes": ["A starting distortion around a single atom was calculated for Si and Cd, and for no other element.", "The values leave out spin–orbit coupling.", "The remaining notes are on the crystal's structure and ground state.", "r²SCAN+rVV10 puts Cu's and Ag's filled d levels too high, so such a compound's gap is typically 0.6 to 1.1 eV too narrow, and can close.", "With spin–orbit coupling a gap in r²SCAN+rVV10 is usually too narrow, so it needn't be nearer the real one than the gap without."], "structure": {"cell": {"a": 6.269, "c": 12.613}, "sites": [["Ag", "4d", 0, 0.5, 0.25], ["Cd", "2a", 0, 0, 0], ["Si", "2b", 0, 0, 0.5], ["Te", "8i", 0.2276, 0.2276, 0.3785]], "relaxed_in": "r²SCAN+rVV10", "starting_structure": "a calculated one, made by putting other elements into a structure from the Materials Project or the Crystallography Open Database and relaxing it with the learned potential PET-OMat"}, "values": {"trapping_energy_eV": 0.0}, "ground_state": {"method": "r²SCAN+rVV10", "program": "our DFT code", "energy_above_hull_meV_per_atom": 13, "magnetic_order": "none"}, "notes_on_the_results": {"notes": ["The supercell has 48 atoms, and its images lie 11.7 Å apart. In that cell, at one mean-value k-point, away from Γ, VASP relaxed two starting distortions with PBEsol, in which none bound the electron, and then the likeliest of them with r²SCAN+rVV10. In r²SCAN+rVV10, at that k-point, the undistorted cell's lowest empty orbital is 49% on Te, 22% on Si, 17% on Cd and 12% on Ag, counting only what lies within spheres about the atoms, which would miss much of it if it is s-like.", "No self-trapped electron was found. From the likeliest starting structure it spread too far to count as localised in both functionals, even when the forces that it exerts on the atoms were artificially increased. So the trapping energy is given as 0. A large polaron, wider than the cell, isn't ruled out."]}, "run_times": {"this_property": ["Our DFT code, r²SCAN single point, 2 runs (8 atoms): 8 s (36 k-points) and 8 s (147 k-points) on 4 vCPUs (AMD EPYC).", "Our DFT code, r²SCAN single point with band energies, 4 runs (8 atoms, 5×5×5 k-mesh): from 7 s (bands at 11 k-points) to 16 s (bands at 61 k-points) on 4 vCPUs, summing to 44 s.", "Our DFT code, r²SCAN DFPT Γ-point phonons, permittivity and Born charges with their ground state (8 atoms, 147 k-points, further k-points of its own for the field's response): 4.5 min on 4 vCPUs (Intel Xeon 6975P-C).", "pydefect, finite-size charge corrections: 4 s on 4 vCPUs (AMD EPYC)."]}}